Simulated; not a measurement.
{"step": "Ir(C2H4)2(acac)* → Ir(CH3C(O)CC(CH3)O)(C2H4)2* + H*", "covered_by": "Al*, 18 in the cell, or 11.2 a nm²", "abbreviations": {"acac": "acetylacetonate, C5H7O2"}, "face": "Ir(111)", "about": "Part of a network of reactions for the thermal atomic layer deposition of Ir on itself. The slab was cut from the crystal at rev-vdW-DF2's lattice (a = 3.859 Å), and is 11.1 Å thick, with its lowest 67% of atoms held. In rev-vdW-DF2's tests of this slab with Cl, CO and an adatom, a finer k-mesh than the energies' moved an energy of adsorption by up to 0.02 eV (1.0%), a wider cell (where the site was the same) by 0.05 eV (2.3%), and more held layers by 0.06 eV (2.9%), where the percentages are of those energies' mean size.", "method": "Plane-wave PAW DFT in our DFT code. rev-vdW-DF2 made the structures and vibrations, from starts that learned potentials proposed, and r²SCAN+rVV10, optB88-vdW and RPBE are single points on those structures. optB88-vdW is close kin to rev-vdW-DF2, so their agreement shows little. RPBE has no dispersion, so it binds large fragments too weakly, to the slab and to each other. A star marks what is adsorbed. Energies are electronic, with no zero-point energy unless they say so. PET-MAD ran with D3 dispersion. The slab is Ir150, with its lowest 100 atoms held, in a cell of 1.61 nm² by 30 Å, with a dipole correction. Its k-mesh is 2×2 shifted for structures and 3×3 shifted for energies, which are extrapolated from a Gaussian smearing of 0.2 eV. Each energy had a search for lower electronic states. rev-vdW-DF2's also tested for a magnet, and the other methods have spin only where it found one. In a bond or a structure the slab's atoms are marked (s) and the layer's (l), and z is from the slab's highest atom under the layer alone. Atoms count as bonded within 1.22 times the sum of their covalent radii plus 0.1 Å, and hollows of different stacking aren't told apart. Wavenumbers are with the slab held still, so by the reduced mass the stretch of a bond to one of its atoms is too low, by up to about half where that atom is much the lighter. The layer is held still too, so the stretch of a heavy atom's bond to one of its light atoms can be several times too low. The layer serves as the surface. Its atoms stay near their places in the lowest arrangement found in which all touch the slab, and none of the slab's moves by over about 1.8 Å. Each energy is taken against that layer alone. Whatever the equation names is added to the whole layer. Whether such a layer would form, or last at a process's temperature, isn't tested here. Each reactant and product is at its lowest found, in a cell of its own with the whole layer.", "the_layer_alone_in_rev-vdW-DF2": {"copies_by_their_bonds": {"Al to 3 Ir": 18}, "contacts_of_bonding_length_between_copies": {"Al–Al": 33}}, "search": "The learned potential PET-MAD began 18 scans and 40 guesses with the bonds half made, and refined the lowest. DFT tried 2 of its lowest paths, and a lower one may exist. Moves between sites are taken to be faster than the step.", "known_errors": ["Against 15 barriers of small molecules on Ru, Rh, Ir and NiAl, derived from measurements (three are those of functionals that match molecular beams, one of them RPBE), the mean absolute error was 0.41 eV (46% of the mean size) in rev-vdW-DF2, 0.50 (55%) in r²SCAN+rVV10, 0.35 (39%) in optB88-vdW and 0.16 (18%) in RPBE. On average rev-vdW-DF2 put the 7 from the gas 0.56 eV (77%) too low, the 5 splittings on the surface 0.29 eV (31%) too low and the 3 recombinations 0.28 eV (22%) too high. In rev-vdW-DF2, 29 differences between them of over 0.2 eV (0.87 on average) were 58% off, and 86% had the right sign. So rev-vdW-DF2 missed our pass mark (0.2 eV and 25%, with differences under 50% off and 85% right in sign). RPBE met it. Trends between faces are barely tested. No measured case had a halogen, a precursor or a large ligand, or was on Mo or a silicide.", "In all 26 whole reactions that were checked against tabulated enthalpies (of metal halides, carbonyls and RuO₄), all four methods put the way from the gaseous precursor to the film too far uphill, by a mean 1.6 to 1.9 eV a molecule (47% to 57% of the mean size). Their spread doesn't show this error, and how it's shared among the steps is unknown.", "That check is of clean faces. Among spectators only two values were checked, water's binding among O on Ru and CO's barrier to burning among O on Rh (with 0.44 of a layer, against the measured 0.5), and the mean absolute error was 0.18 eV (20% of the mean size) in rev-vdW-DF2, 0.33 (37%) in r²SCAN+rVV10, 0.18 (21%) in optB88-vdW and 0.27 (30%) in RPBE. These are too few for a pass.", "A lower arrangement may exist. A fragment that is no step's reactant has seldom had such a start.", "Of 161 random states and tops on covered faces, a search twice as long from another seed found one lower by over 0.1 eV for 29 (18%), by 1.12 eV at most, and only a higher one for 25. It found one for 1 of the 2 that had none.", "In 14 random cases with no spin in the narrower cells, VASP's r²SCAN+rVV10 gave the saddles' heights over their two ends within 0.008 eV of this program's on average (1.0% of their mean size), and 0.04 eV at worst."], "outcome": "The top is a saddle that was converged on DFT's forces, with a negative curvature along its mode. DFT relaxations from its two sides gave the structures before and after it. Those could stop at 0.05 eV/Å, so either may be a shelf and no true minimum.", "top_above_the_reactants_eV": {"covered": {"rev-vdW-DF2": 1.87, "r²SCAN+rVV10": 1.92, "optB88-vdW": 1.96, "RPBE": 1.94, "range": "0.09 eV, 5% of their mean size (0.09 eV without RPBE)"}}, "top_above_the_free_molecule_eV": {"covered": {"rev-vdW-DF2": -1.79, "r²SCAN+rVV10": -2.25, "optB88-vdW": -1.91, "RPBE": 0.65, "range": "2.90 eV, 176% of their mean size (0.46 eV without RPBE)", "signs": "differ, but only by RPBE's"}, "clean": {"rev-vdW-DF2": -1.81, "r²SCAN+rVV10": -2.38, "optB88-vdW": -1.7, "RPBE": 0.94}}, "rise_of_the_top_from_the_clean_face_eV": {"rev-vdW-DF2": 0.03, "r²SCAN+rVV10": 0.14, "optB88-vdW": -0.21, "RPBE": -0.29, "range": "0.43 eV, 257% of their mean size (0.35 eV without RPBE)", "signs": "differ"}, "rates": {"about": "By transition-state theory, at kT/h over the highest in free energy of the top and the two sides, with no tunnelling, diffusion or count of equivalent paths. Where two fragments meet, a constant is per site, and is to be multiplied by both coverages. The adsorbate's atoms vibrate harmonically on a rigid slab, with imaginary modes and those under 50 cm⁻¹ raised to that, which understates the entropy of what is loosely bound. They leave out the layer's own vibrations and the entropy of its arrangements. The products apart have no energy here, so no rise to them is counted.", "°C": [200, 300, 400], "forward": {"rev-vdW-DF2_zero_point_change_to_the_top_eV": -0.21, "rev-vdW-DF2_prefactor_over_the_top_at_300_°C_per_s": "9.9e+13", "log10_rate_constant_per_s": {"rev-vdW-DF2": [-3.8, -0.6, 1.7], "r²SCAN+rVV10": [-4.3, -1.0, 1.3], "optB88-vdW": [-4.8, -1.4, 1.0], "RPBE": [-4.5, -1.2, 1.2], "range": [1.0, 0.8, 0.7], "range_without_RPBE": [1.0, 0.8, 0.7]}}, "from_the_gas": {"about": "Of an ideal gas that is trapped at every collision, and then either leaves or takes this step, on 15 sites a nm².", "collisions_per_site_and_s_at_10_Pa": [4300.0, 3900.0, 3600.0], "log10_chance_per_collision": {"rev-vdW-DF2": [0.0, 0.0, 0.0], "r²SCAN+rVV10": [0.0, 0.0, 0.0], "optB88-vdW": [0.0, 0.0, 0.0], "RPBE": [-12.1, -11.2, -10.5], "range": [12.1, 11.2, 10.5], "range_without_RPBE": [0.0, 0.0, 0.0]}}}, "in_rev-vdW-DF2": {"apart": {"Ir(C2H4)2(acac)*": "Ir to 1 Al; O to 2 Al; C to 1 Al (×2); O to 1 Al"}, "along_the_path": {"before": {"eV_against_the_top_on_the_structures_mesh": -1.23, "parting_C20–H21_Å": 1.11, "bonded": "Ir to 3 Al; C to 1 Al (×4); O to 2 Al; O to 1 Al"}, "top": {"eV_against_the_top_on_the_structures_mesh": 0.0, "parting_C20–H21_Å": 1.72, "bonded": "Ir to 3 Al; C to 1 Al (×3); O to 2 Al; C to 2 Al; H to 1 Al; O to 1 Al"}, "after": {"eV_against_the_top_on_the_structures_mesh": -2.08, "parting_C20–H21_Å": 3.16, "bonded": "Ir to 2 Al; C to 1 Al (×5); O to 2 Al; H to 3 Al; O to 1 Al"}}, "at_the_top": {"bonds_to_the_slab_Å": {"Ir1–Al(l)": [2.65, 2.74, 2.75], "C2–Al(l)": [2.17], "C18–Al(l)": [2.35], "O19–Al(l)": [1.94, 2.01], "C20–Al(l)": [2.05, 2.36], "H21–Al(l)": [1.67], "C22–Al(l)": [2.07], "O27–Al(l)": [1.86]}, "own_bonds_Å": {"Ir1–C2": 2.26, "Ir1–C5": 2.08, "C2–C5": 1.45, "Ir1–C8": 2.21, "Ir1–C11": 2.21, "C8–C11": 1.42, "C14–C18": 1.49, "C18–O19": 1.46, "C18–C20": 1.42, "C20–C22": 1.51, "C22–C23": 1.52, "Ir1–O27": 2.23, "C22–O27": 1.5}, "bader_charge_e": -4.41, "bader_charges_e": {"Ir1": -0.35, "C2": -0.48, "C5": -0.06, "C8": -0.12, "C11": -0.1, "C14": 0.04, "C18": 0.29, "O19": -1.39, "C20": -0.66, "C22": -0.15, "C23": 0.03, "O27": -1.2}, "work_function_eV": {"the_layer_alone": 4.57, "with_it": 3.89}, "wavenumbers_cm-1": "809i 48 70 76 95 104 133 137 155 181 184 200 207 224 233 241 258 270 292 306 339 370 376 387 427 455 492 502 532 613 619 673 722 729 738 767 805 825 856 890 910 925 971 978 980 996 1014 1047 1054 1077 1142 1144 1174 1189 1213 1335 1347 1355 1375 1409 1411 1422 1429 1443 1448 1468 1562 2860 2894 2928 2968 2988 2993 2994 2995 3016 3043 3044 3066 3099 3137", "structure_Å": "Ir1 0.00 0.00 3.92; C2 2.21 0.46 4.04; H3 2.98 -0.28 3.73; H4 2.54 1.50 3.92; C5 1.55 0.15 5.29; H6 1.43 0.97 6.00; H7 1.79 -0.81 5.76; C8 -0.81 1.77 4.96; H9 0.00 2.44 5.28; H10 -1.61 2.30 4.43; C11 -1.14 0.61 5.71; H12 -0.61 0.37 6.63; H13 -2.16 0.24 5.65; C14 0.49 -3.06 5.60; H15 -0.29 -2.69 6.27; H16 0.42 -4.17 5.56; H17 1.48 -2.82 6.02; C18 0.32 -2.55 4.21; O19 1.47 -2.84 3.37; C20 -0.85 -2.59 3.41; H21 -1.36 -4.23 3.51; C22 -2.24 -2.03 3.61; C23 -2.92 -2.26 4.96; H24 -3.08 -3.34 5.10; H25 -2.31 -1.90 5.80; H26 -3.90 -1.77 4.99; O27 -2.08 -0.56 3.35; Al(l) -0.61 1.66 1.94; Al(l) 1.82 0.41 1.90; Al(l) 0.41 -1.88 1.96; Al(l) 2.03 -4.18 2.07; Al(l) -0.93 -4.41 1.91; Al(l) -3.23 -2.67 1.91; Al(l) -3.09 0.22 1.99"}}, "notes": ["The two faces' tops are bound in unlike ways, so their difference includes a change of path."], "doubts": ["Some of these results are doubtful; see the notes after them."], "notes_on_the_results": {"doubts": ["Ir(C2H4)2(acac)* moves an atom of the slab or the layer by 1.28 Å, so it doesn't simply lie on the face as that was cut.", "In rev-vdW-DF2 1 of 4 starts of Ir(C2H4)2(acac)* didn't stay as they were. The lowest of those became Ir(CH3CCHC(CH3)O)(C2H4)2* + O*, 1.38 eV below the given state, which may be short-lived.", "The top moves an atom of the slab or the layer by 1.25 Å, so it doesn't simply lie on the face as that was cut."]}, "run_times": ["a search for a fragment's layers with the learned potential PET-MAD (181 atoms): 2,520 s on 16 vCPUs (AMD EPYC).", "anneals by molecular dynamics, and relaxations with a learned potential, and not DFT (168 atoms): 87 s on one shared H100.", "relaxations with a learned potential, and not DFT (168 atoms): 2 s on one shared H100.", "rev-vdW-DF2 relaxation of a slab in our DFT code, 5 runs (168 atoms): 169 to 457 s each on 16 vCPUs (AMD EPYC, Intel Xeon).", "a run of our DFT code that needed more memory, 3 runs (168 to 195 atoms): 256 to 335 s each on 16 vCPUs (AMD EPYC).", "rev-vdW-DF2 single point on a slab in our DFT code, with a search for lower electronic states, 3 runs (168 to 195 atoms): 822 to 1,448 s each on 32 vCPUs (AMD EPYC, Intel Xeon).", "a search for a fragment's poses with the learned potential PET-MAD (195 atoms): 3,962 s on 16 vCPUs (Intel Xeon).", "a search for a step's saddles with the learned potential PET-MAD (195 atoms): 2,285 s on 16 vCPUs (AMD EPYC).", "rev-vdW-DF2 search for a saddle and its ends in our DFT code, with the learned potential PET-MAD choosing the steps (195 atoms): 4,037 s on 16 vCPUs (AMD EPYC).", "r²SCAN+rVV10 single point on a slab in our DFT code, with a search for lower electronic states, 2 runs (168 to 195 atoms): 817 to 1,509 s each on 16 vCPUs (AMD EPYC, Intel Xeon).", "optB88-vdW single point on a slab in our DFT code, with a search for lower electronic states, 2 runs (168 to 195 atoms): 177 to 239 s each on 16 vCPUs (AMD EPYC).", "RPBE single point on a slab in our DFT code, with a search for lower electronic states, 2 runs (168 to 195 atoms): 198 to 310 s each on 16 vCPUs (AMD EPYC, Intel Xeon).", "rev-vdW-DF2 single point on a slab in our DFT code, with a search for lower electronic states (168 atoms): 373 s on 16 vCPUs (Intel Xeon).", "rev-vdW-DF2 force constants of an adsorbate by finite differences in our DFT code, 5 runs (195 atoms): 1,761 to 4,490 s each on 16 vCPUs (AMD EPYC, Intel Xeon)."]}